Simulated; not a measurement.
{"formula": "AuGeTe4", "space_group": "C2/m", "property": "optical response and colour of a metal", "method": {"name": "r²SCAN+rVV10", "program": "dft", "known_error": "In our tests on 21 metals, its reflectance near 633 nm missed the measured one by 4 percentage points in the median, but by 19 to 28 in copper, TiN and AuAl₂, and in an earlier test by 38 in VN."}, "notes": ["The spectrum is that of independent particles, without local fields or spin–orbit coupling. The free electrons' damping isn't calculated, but taken as 0.1 eV. The transitions between bands are smeared by 0.1 eV, and their lifetimes, which would smooth peaks and dips, are left out.", "A reflectance is a flat surface's at normal incidence, and the colour is that of its mirror reflection in daylight. They and ε are means over polarisations. The film is free-standing and has that mean ε, and the sunlight is AM1.5G. The sphere is far smaller than the wavelength, and a value for a range is a mean over photon energy.", "The lowest plasmon is taken as the first energy at which ε₁ rises through zero with an ε₂ under 2, or under 5 if that zero is sharp. The strongest peak of energy loss can lie far higher. Over 8 eV ε₁ often grazes zero, so the plasmon can be many eV wide, and another zero could have counted. Its energy hasn't been tested against measurement."], "structure": {"cell": {"a": 12.909, "b": 4.185, "c": 7.119, "beta": 124.32}, "sites": [["Au", "2a", 0, 0, 0], ["Ge", "2d", 0, 0.5, 0.5], ["Te", "4i", 0.1421, 0, 0.8226], ["Te", "4i", 0.3492, 0, 0.6801]], "relaxed_in": "r²SCAN+rVV10", "starting_structure": "a calculated one from the Alexandria database"}, "values": {"unscreened_plasma_energy_of_free_electrons_eV": 6.67, "least_unscreened_plasma_energy_over_polarisations_eV": 4.76, "polarisation_of_plasmon_and_onset": "in the direction in which the crystal conducts best", "lowest_plasmon_eV": 16.65, "interband_onset_eV": null, "reflectance_percent": {"450 nm": 72, "550 nm": 79, "633 nm": 83, "650 nm": 83}, "permittivity_at_633_nm": {"ε1": -26, "ε2": 16}, "interband_ε2": {"0.5 eV": 117, "0.75 eV": 78, "1 eV": 64, "1.25 eV": 49, "1.5 eV": 33, "2 eV": 14, "3 eV": 7.7, "5 eV": 3.5}, "plasmonic_quality_−ε1/ε2_at_633_nm": 1.6, "colour_CIELAB": {"L*": 91, "a*": 1, "b*": 6, "C*": 6}, "sunlight_absorbed_by_an_opaque_piece_percent": 20, "daylight_through_a_10_nm_film_percent": 24, "width_of_hyperbolic_range_eV": 0.0, "absorption_of_a_small_sphere_in_water_um2_per_um3": {"400 to 700 nm": 13, "700 to 1350 nm": 1.7}, "mean_interband_ε2_from_800_to_2500_nm": 65}, "ground_state": {"method": "r²SCAN+rVV10", "program": "dft", "energy_above_hull_meV_per_atom": 48, "magnetic_order": "none"}, "notes_on_the_results": {"notes": ["The free electrons' plasma energy is 6.67 eV (7.7 at 61° from a, 7.2 along b and 4.8 at 27° from c). The plasmon is given for light polarised in the direction in which the crystal conducts best. That polarisation's ε₁ first rises through zero at 6.38 eV, but with an ε₂ of 3.1 that is too damped to count as a plasmon. With such a loss a zero counts only if its width is under a fifth of its energy, and this one's width is 3.31 eV. The lowest zero that is sharp, or has little loss, is the plasmon at 16.65 eV.", "For light polarised in the direction in which the crystal conducts best, the ε₂ of the transitions between bands is already over 1 at 0.3 eV, the lowest energy that is looked at, so no onset is given. A clear window, in which it stays under 1 just above the plasmon, is looked for only where the plasmon lies under 5 eV.", "At 633 nm, depending on the polarisation, the reflectance runs from 81 to 86%, a contrast of 5 points.", "The absorption of a small sphere of it in water has no strong, clear peak between 0.5 and 5 eV, but rises to 155 μm² per μm³ by 5 eV. The sphere's plasmon needs ε₁ near −3.5 and a small ε₂.", "From 6.31 eV to 6.90 eV, ε₁ is negative for one polarisation and positive for another. But to count as hyperbolic it has to be larger in size than ε₂ in both, and no such range is 0.05 eV wide. Within that stretch it comes nearest at 6.52 eV, where ε is −0.91 + 3.6i at 7° from a and 0.36 + 3.9i nearly perpendicular to the ab plane."]}, "run_times": {"this_property": ["r²SCAN+rVV10 single point with independent-particle optics (6 atoms, 384 k-points, 96-point k-mesh for the optics, 96 bands, k·p interpolation between the k-points): 98 s on 4 vCPUs (Intel Xeon)."]}}